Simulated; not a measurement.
{"formula": "Tl3Bi3TiS8", "space_group": "R-3m", "property": "relaxed structure and formation energy", "method": {"name": "r²SCAN+rVV10", "program": "dft"}, "notes": ["A learned potential took the relaxation's first steps, and DFT finished it. No distortion of lower symmetry was looked for, except any that an order of spins or orbitals brings, so the crystal may be unstable against one.", "The values with spin–orbit coupling rest on a further run, with no atom moved. All the others leave it out. In our tests on four compounds of Pb, formation energies lay 0.12 eV per atom below measured enthalpies on average without the coupling, and 0.03 below with it.", "The hull is built from a list of measured and predicted phases of these elements, in the same method. Most of those were relaxed by a learned potential and then loosely by DFT, which in a few left the potential's cell as it was.", "In our tests the cohesive energies of 22 transition metals missed by 0.4 eV per atom on average, and a compound carries its elements' errors in proportion.", "Without spin–orbit coupling, which lowers free atoms of Tl, Pb, Bi and Po, the cohesive energy is too high.", "A label such as S1 counts that element's sites, in the structure's order.", "Our list of phases has no other structure of this formula, so none was compared.", "Its two gaps alone don't show whether spin–orbit coupling has inverted the bands.", "Without spin–orbit coupling, the gap in r²SCAN+rVV10 of a compound of Pb, Bi or Po can be far wider than the real one, as it is in PbTe and Bi₂Te₃.", "With spin–orbit coupling a gap in r²SCAN+rVV10 is usually too narrow, unless the bands are inverted, so it needn't be nearer the real one than the gap without."], "structure": {"cell": {"a": 7.909, "c": 22.34}, "sites": [["Tl", "9d", 0.5, 0, 0.5], ["Bi", "9e", 0.5, 0, 0], ["Ti", "3a", 0, 0, 0], ["S", "6c", 0, 0, 0.2613], ["S", "18h", 0.149, 0.851, 0.0641]], "relaxed_in": "r²SCAN+rVV10", "before_relaxation": {"source": "a calculated one from the Alexandria database", "space_group": "R-3m", "cell": {"a": 8, "c": 22.616}, "sites": [["Tl", "9d", 0.5, 0, 0.5], ["Bi", "9e", 0.5, 0, 0], ["Ti", "3a", 0, 0, 0], ["S", "6c", 0, 0, 0.2619], ["S", "18h", 0.1484, 0.8516, 0.0632]]}}, "values": {"formation_energy_eV_per_atom": -0.673, "energy_above_hull_meV_per_atom": 31, "cohesive_energy_eV_per_atom": 3.62, "band_gap_eV": 0.95, "gap_is_direct": false, "least_direct_gap_eV": 1.13, "density_g_per_cm3": 6.36, "volume_Å3_per_atom": 26.89, "magnetic_order": "none", "formation_energy_with_spin_orbit_eV_per_atom": -0.577, "band_gap_with_spin_orbit_eV": 0.63, "least_direct_gap_with_spin_orbit_eV": 0.78, "dimensions_of_bonding": 3, "is_polar": false, "nearest_neighbours_Å": {"Ti–S": 2.49, "Bi–S": 2.79, "Tl–S": 3.11}, "neighbours": {"Tl": "6 S (2 at 3.11 and 4 at 3.16 Å)", "Bi": "6 S (2 at 2.79 and 4 at 2.81 Å) [BiS₆ octahedron, angles 78 to 102°]", "Ti": "6 S at 2.49 Å [TiS₆ octahedron]", "S1": "3 Bi at 2.79 Å and 3 Tl at 3.11 Å", "S2": "1 Ti at 2.49 Å, 2 Bi at 2.81 Å and 2 Tl at 3.16 Å"}, "shortest_distances_of_other_pairs_Å": {"Tl–Tl": 3.95, "Bi–Bi": 3.95, "Bi–Ti": 3.95}, "lowest_mixture_of_other_formulas": [{"formula": "TlBiS2", "space_group": "R-3m", "share_of_atoms": 0.8, "formation_energy_eV_per_atom": -0.502, "structure_is_from": "the Materials Project"}, {"formula": "TiS2", "space_group": "P-3m1", "share_of_atoms": 0.2, "formation_energy_eV_per_atom": -1.515, "structure_is_from": "the Materials Project"}], "energy_above_that_mixture_meV_per_atom": 31}, "notes_on_the_results": {"notes": ["Through its 6 S, Tl shares edges with 4 Tl, 4 Bi and 2 Ti, and corners with 6 Bi. Through its 6 S, Bi shares edges with 4 Tl, 4 Bi and 2 Ti, and corners with 6 Tl. Through its 6 S, Ti shares edges with 6 Tl and 6 Bi.", "The formation energy is relative to hcp Tl, rhombohedral Bi, ω-Ti (lower in r²SCAN+rVV10 than its usual form) and orthorhombic S₈.", "No moments survive from a start with parallel spins.", "The band gap is indirect, from a point near k = (0.06, 0.09, 1.49) to Γ. The least direct gap lies at Γ. Here k is in the reciprocal axes of the conventional cell."], "on_the_method": {"known_error": "On compounds with a large volume per atom in our tests, it missed measured formation enthalpies by 0.06 eV per atom and volumes by 1.7% on average. Its competing phases and elements may have used any of our builds. Put on one zero, their energies agreed within 0.13 meV per atom in nine of ten, but about one magnetic run in fifty ended in another state."}}, "run_times": {"relaxation_and_ground_state": ["The learned potential PET-MAD, first guess at the structure, which DFT may not use (15 atoms): 8 s on 4 vCPUs (Intel Xeon).", "r²SCAN+rVV10 single point, 2 runs (15 atoms): 10 s (25 k-points, spin-polarised) and 18 s (50 k-points) on 4 vCPUs (Intel Xeon).", "r²SCAN+rVV10 relaxation (15 atoms, 25 k-points, 6 steps): 16 s on 4 vCPUs (Intel Xeon).", "r²SCAN+rVV10 relaxation (15 atoms, 100 k-points, 2 steps): 6 s on 16 vCPUs (Intel Xeon).", "r²SCAN+rVV10 single point with band energies, 3 runs (15 atoms, 4×4×4 k-mesh): from 8 s (bands at 15 k-points) to 10 s (bands at 50 k-points) on 16 vCPUs (Intel Xeon), summing to 27 s.", "r²SCAN+rVV10+SOC single point with band energies, 2 runs (15 atoms, 50 k-points): 10 s (bands at 8 k-points) and 16 s (with a search for the band edges over many further k-points) on 16 vCPUs (Intel Xeon).", "Together these used 19 vCPU-minutes."]}}